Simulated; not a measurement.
{"formula": "Ba2Au3Bi", "space_group": "Fmmm", "property": "Bader charges", "method": {"name": "r²SCAN, with Bader's analysis of the density", "program": "our DFT code", "known_error": "In our tests on over 100 crystals, our DFT code's and VASP's mean charges of an element differed by 0.01 e in the median, and by about 0.3 e at most, in perchlorates, where our DFT code's match a calculation with all the electrons."}, "notes": ["A Bader charge is not an oxidation state: in a salt it's usually smaller, and in an alloy it also counts how the atoms share the space.", "Our own script averages the atoms' charges, and gives any maximum of the density on a bond between two like atoms of a non-metal or metalloid to those atoms.", "Electrons between the atoms, as in an electride, count as an atom's unless the density has a maximum there.", "The values leave out spin–orbit coupling."], "values": {"mean_charges_e": {"Ba": 1.38, "Au": -0.72, "Bi": -0.59}, "mean_basin_volumes_Å3": {"Ba": 27.6, "Au": 31.0, "Bi": 37.2}}, "structure": {"cell": {"a": 8.881, "b": 9.813, "c": 17.035}, "sites": [["Ba", "8f", 0.25, 0.25, 0.25], ["Ba", "8g", 0.2366, 0, 0], ["Au", "8i", 0, 0, 0.1643], ["Au", "16m", 0, 0.2445, 0.0814], ["Bi", "8i", 0, 0, 0.3355]], "relaxed_in": "r²SCAN", "starting_structure": "a calculated one from the Alexandria database"}, "ground_state": {"method": "r²SCAN", "program": "our DFT code", "energy_above_hull_meV_per_atom": 45, "magnetic_order": "none"}, "run_times": {"this_property": ["Our DFT code, r²SCAN single point with Bader charges (12 atoms, 256 k-points): 17 s on 16 vCPUs (AMD EPYC)."]}}